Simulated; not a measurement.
{"fragment": "CH2NH", "formula": "CH3N", "face": "CoSi(100)", "about": "Part of a network of reactions for the thermal atomic layer deposition of CoSi on itself. The slab was cut from the crystal at rev-vdW-DF2's lattice (a = 4.419 Å), and is 7.5 Å thick, with its lowest 50% of atoms held and Co and Si outermost. In rev-vdW-DF2 it had the lowest surface energy, by only 1 to 3%, of 29 endings of 6 low-index faces that aren't polar, each in its smallest cell, at chemical potentials midway between those of the film's equilibria with its two neighbouring solids. In rev-vdW-DF2's tests of this slab with Cl, CO and an adatom, a finer k-mesh than the energies' moved an energy of adsorption by up to 0.008 eV (0.5%), a wider cell (where the site was the same) by 0.005 eV (0.3%), and more held layers by 0.01 eV (0.7%), where the percentages are of those energies' mean size. The clean slab has no moment in rev-vdW-DF2, but r²SCAN+rVV10 has a magnetic state that is 20 meV an atom lower, which isn't used.", "method": "Plane-wave PAW DFT. rev-vdW-DF2 made the structures and vibrations, from starts that learned potentials proposed, and r²SCAN+rVV10, optB88-vdW and RPBE are single points on those structures. optB88-vdW is close kin to rev-vdW-DF2, so their agreement shows little, and RPBE has no dispersion, so it binds large fragments too weakly. A star marks what is adsorbed. Each fragment is alone in its cell on a clean face, where a film that grows is crowded and rough. Energies are electronic, with no zero-point energy unless they say so. The slab is Co48Si48, with its lowest 48 atoms held, in a cell of 1.17 nm² by 25 Å, with a dipole correction. Its k-mesh is 2×2 shifted for structures and 3×3 for energies, which are extrapolated from a Gaussian smearing of 0.2 eV. Each energy had a search for lower electronic states. rev-vdW-DF2's also tested for a magnet, and the other methods have spin only where it found one. Free molecules and solids were relaxed in rev-vdW-DF2 too, in cells and meshes of their own, and each method has one cutoff for them and the slab. Atoms count as bonded within 1.22 times the sum of their covalent radii plus 0.1 Å, and hollows of different stacking aren't told apart. Wavenumbers are with the slab held still, so by the reduced mass the stretch of a bond to one of its atoms is too low, by up to about half where that atom is much the lighter.", "search": "The learned potential PET-MAD relaxed 40 starts, which were made by docking it at random sites. It then tried 16 changes to the lowest. Another learned potential relaxed 96 more starts. DFT relaxed 4 of the proposed structures.", "known_errors": ["Against 9 binding energies of H, O and small molecules on Ru, Rh and Ir, derived from measurements, the mean absolute error was 0.33 eV (29% of the mean size) in rev-vdW-DF2, 0.49 (43%) in r²SCAN+rVV10, 0.33 (29%) in optB88-vdW and 0.29 (25%) in RPBE. In rev-vdW-DF2, all of them were too strong. RPBE's error is mostly that of NH₃ and two alkanes, which it binds too weakly or not at all. In rev-vdW-DF2, 7 differences between them of over 0.2 eV (0.61 on average) were 25% off, and 100% had the right sign. So rev-vdW-DF2 missed our pass mark (0.2 eV and 25%, with differences under 50% off and 85% right in sign). Trends between faces are barely tested. No measured case had a halogen, a precursor or a large ligand, or was on Mo or a compound.", "A random 75 early fragments were searched again, about three times as hard and from another seed. In rev-vdW-DF2 that found a state over 0.1 eV lower (3% of a mean formation energy) in 6 of them, by at most 0.8 eV. The larger ones among them had had about 50 to 65 starts on PET-MAD, where later ones have 112."], "adsorption_energy_eV": {"reaction": "CH2NH(g) → CH2NH*", "rev-vdW-DF2": -1.98, "r²SCAN+rVV10": -2.24, "optB88-vdW": -1.91, "RPBE": -1.23, "range": "1.01 eV, 55% of their mean size (0.33 eV without RPBE)", "signs": "agree"}, "formation_energy_eV": {"reaction": "CH4(g) + NH3(g) → CH2NH* + 2 H2(g)", "rev-vdW-DF2": 0.42, "r²SCAN+rVV10": 0.44, "optB88-vdW": 0.43, "RPBE": 1.23, "range": "0.81 eV, 129% of their mean size (0.02 eV without RPBE)", "signs": "agree"}, "desorption": {"about": "Whole, by detailed balance with an ideal gas, assuming that every collision sticks with no barrier, on 15 sites a nm². It may react sooner. The adsorbate's atoms vibrate harmonically on a rigid slab, with imaginary modes and those under 50 cm⁻¹ raised to that, which understates the entropy of what is loosely bound.", "°C": [200, 300, 400], "rev-vdW-DF2_zero_point_change_on_adsorbing_eV": 0.1, "free_energy_of_adsorption_at_10_Pa_eV": {"rev-vdW-DF2": [-0.61, -0.34, -0.07], "r²SCAN+rVV10": [-0.87, -0.6, -0.33], "optB88-vdW": [-0.54, -0.27, 0.0], "RPBE": [0.15, 0.42, 0.69]}, "log10_rate_constant_per_s": {"rev-vdW-DF2": [-2.3, 1.2, 3.6], "r²SCAN+rVV10": [-5.1, -1.1, 1.6], "optB88-vdW": [-1.6, 1.8, 4.1], "RPBE": [5.7, 7.8, 9.3], "range": [10.8, 8.9, 7.7], "range_without_RPBE": [3.5, 2.9, 2.5]}}, "in_rev-vdW-DF2": {"bonded": "C to 1 Co; N to 1 Co and 1 Si", "bonds_to_the_slab_Å": {"C1–Co(s)": [2.0], "N4–Si(s)": [1.86], "N4–Co(s)": [2.0]}, "own_bonds_Å": {"C1–H2": 1.09, "C1–H3": 1.09, "C1–N4": 1.4, "N4–H5": 1.03}, "bader_charge_e": -0.61, "bader_charges_e": {"C1": 0.26, "H2": 0.05, "H3": 0.05, "N4": -1.36, "H5": 0.39}, "work_function_eV": {"clean": 4.79, "with_it": 4.36}, "d_band_centre_of_the_bonded_atoms_when_clean_eV": -1.05, "largest_move_of_a_slab_atom_Å": 0.11, "wavenumbers_cm-1": "148 233 336 424 489 683 821 914 1037 1155 1297 1428 3011 3108 3348", "poses_and_their_eV_above_it_on_the_structures_mesh": [["C to 1 Co; N to 1 Co and 1 Si", 0.0], ["C to 1 Co; N to 1 Co and 1 Si", 0.07], ["C to 1 Co; N to 1 Co and 1 Si", 0.19], ["N to 1 Co", 0.49]], "structure_Å": "C1 0.00 0.00 1.94; H2 1.07 0.21 2.02; H3 -0.64 0.43 2.71; N4 -0.34 -1.28 1.49; H5 -1.23 -1.65 1.86; Co(s) -0.63 0.07 0.04; Si(s) 0.46 -2.15 0.06"}, "run_times": ["a search for a fragment's poses with the learned potential PET-MAD (101 atoms): 258 s on 16 vCPUs (AMD EPYC).", "relaxations with a learned potential, and not DFT (101 atoms): 5 s on one shared H100.", "rev-vdW-DF2 relaxation of a slab, 5 runs (96 to 101 atoms): 26 to 226 s each on 16 vCPUs (AMD EPYC).", "rev-vdW-DF2 single point on a slab, with a search for lower electronic states, 3 runs (96 to 101 atoms): 18 to 547 s each on 16 vCPUs (AMD EPYC).", "r²SCAN+rVV10 single point on a slab, with a search for lower electronic states, 2 runs (96 to 101 atoms): 173 to 238 s each on 16 vCPUs (AMD EPYC).", "optB88-vdW single point on a slab, with a search for lower electronic states, 2 runs (96 to 101 atoms): 42 to 74 s each on 16 vCPUs (AMD EPYC).", "RPBE single point on a slab, with a search for lower electronic states, 2 runs (96 to 101 atoms): 36 to 73 s each on 16 vCPUs (AMD EPYC).", "rev-vdW-DF2 force constants of an adsorbate by finite differences in the DFT code (101 atoms): 700 s on 16 vCPUs (AMD EPYC)."]}